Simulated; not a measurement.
{"formula": "Ca2TiSiO6", "space_group": "Fm-3m", "property": "electronic permittivity and Born charges", "method": {"name": "HSE06 perturbation theory, with the ions held, on the structure from r²SCAN", "program": "dft", "known_error": "In our tests of HSE06 on 19 crystals without moments, the electronic permittivity was typically 2% from the measured one, and at worst 35% too low."}, "notes": ["The indices and the reflectance, at normal incidence, hold well below the gap and above the vibrations, and the polarisability is by Clausius and Mossotti's relation.", "Tensors have x along a and y in the plane of a and b, and a Born tensor is that of the atom at its site's listed position, with a row for each direction of the field.", "The remaining notes are on the crystal's structure and ground state.", "The measured crystal that matches it was made under high pressure, and may be only metastable at normal pressure.", "The gap in r²SCAN is typically 20 to 30% too narrow, by our tests."], "caution": "Some of these results are doubtful; see the notes after them.", "structure": {"cell": {"a": 7.413}, "sites": [["Ca", "8c", 0.25, 0.25, 0.25], ["Ti", "4a", 0, 0, 0], ["Si", "4b", 0.5, 0.5, 0.5], ["O", "24e", 0.2605, 0, 0]], "relaxed_in": "r²SCAN", "starting_structure": "a measured one from the Crystallography Open Database"}, "values": {"electronic_permittivity": 4.25, "refractive_index": 2.06, "principal_refractive_indices": [2.061, 2.061, 2.061], "birefringence": 0.0, "reflectance_below_the_gap": 0.12, "electronic_polarisability_Å3_per_formula_unit": 12.6, "electronic_permittivity_tensor": [[4.25, 0, 0], [0, 4.25, 0], [0, 0, 4.25]], "born_charges_e": [{"site": "Ca", "mean": 2.53}, {"site": "Ti", "mean": 5.6}, {"site": "Si", "mean": 5.1}, {"site": "O", "mean": -2.63, "tensor": [[-4.02, 0, 0], [0, -1.93, 0], [0, 0, -1.93]]}]}, "ground_state": {"method": "r²SCAN", "program": "dft", "energy_above_hull_meV_per_atom": 82, "magnetic_order": "none"}, "notes_on_the_results": {"notes": ["The structure's stability wasn't tested in HSE06. In r²SCAN a vibration at Γ is imaginary, at 154i cm⁻¹."]}, "run_times": {"this_property": ["HSE06 single point (10 atoms, 4×4×4 k-mesh): 9 s on 16 vCPUs (AMD EPYC).", "HSE06 DFPT permittivity and Born charges with their ground state (10 atoms, 4×4×4 k-mesh, 4×4×4 k-mesh for the field's response in a reduced basis, 8×8×8 k-mesh for the sum of the electric susceptibility, 3×3×3 k-mesh for the exact exchange in that response): 2.3 min on 16 vCPUs (AMD EPYC).", "Together these used 40 vCPU-minutes."]}}